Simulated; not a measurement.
{"material": "amorphous SiO₂/largely crystalline HfO₂ with an oxide layer of 50% Ce and 50% Dy", "family": "dipole layers between amorphous silica and largely crystalline hafnia", "design": {"dopant": "Ce", "codopant": "Dy", "share": 50}, "added_cations_1e14_per_cm2": {"Ce": 3.63, "Dy": 3.63}, "method": "Learned potentials made this structure. NEP89 quenched the two films, and PET-MAD relaxed them, and then, with every mass set to 25 u, melted the middle of the stack at 5000 K, held it at 3200 K for 4.5 ps, cooled it to 1400 K in 9 ps and then to 100 K, and relaxed it. r²SCAN in our DFT code at 500 eV (PAW, Γ point, dipole correction) then relaxed it for up to 12 steps, towards 0.12 eV/Å. Atoms tagged 0 stayed where the potentials put them, and those tagged 2 moved as one body. The undoped stacks' and crystalline oxides' values were calculated beforehand in our DFT code, with the same PAW files. A threshold shift is the vacuum step of a blank, which is the same stack with a layer of HfO₂, less this stack's. The learned potential is poor for open 4f shells, so it melted Y in place of Dy, and only the DFT relaxation tells the two apart. There Dy is trivalent, with its 4f electrons held in the core, so their levels are left out of the gap.", "check_against_measurements": "This method missed its check: for six elements, differences between mean shifts were 0.32 V off, where 0.25 was allowed and predicting no change gives 0.44. That supports a large change's direction, and not its size. The other quantities are unchecked. No measured shift was compared for Ce. Measured with Dy alone, in other stacks: about −0.25 V from a 1 nm cap, of which an unknown share reached the interface (Van Elshocht et al., Journal of Vacuum Science and Technology B 27, 209, 2009).", "limits": "There is no silicon channel, gate metal or fixed charge, and the layer was put at the interface by hand. The potentials have no explicit long-range electrostatics. PET-MAD's energies favour large dipoles more than r²SCAN's do, so it probably exaggerates differences between layers. The slab's free faces can set its gap. The melt's height is fixed by an assumed volume for each oxide, which the added thickness mostly repeats.", "note": "This is one small glass. Its step scatters from glass to glass by 0.6 to 1.2 V, depending on the layer, so only the mean of many is a prediction. A state's shares are as our DFT code divides it among the atoms, and another division would give other shares.", "caution": "Some of these results are doubtful; see the notes after them.", "zero_of_the_shifts": "The blank only adds HfO₂ to HfO₂, which should shift nothing, yet its vacuum step lies 0.26 ± 0.05 V from that of the stack with no layer, for an unknown cause. So the zero of these shifts is unsure by about that much, and those from the blank were mostly more negative than the measured ones.", "threshold_shift_of_all_cells_V": {"mean": -0.493, "standard_error": 0.064, "cells": 121, "mean_from_the_stack_with_no_layer": -0.224}, "r2SCAN": {"vacuum_step_hafnia_less_silica_eV": -0.834, "slab_gap_eV": 0.963, "highest_filled_state_shares": {"Si": 0.0, "O": 0.95, "Hf": 0.03, "Ce": 0.01, "Dy": 0.01}, "lowest_empty_state_shares": {"Si": 0.0, "O": 0.02, "Hf": 0.0, "Ce": 0.98, "Dy": 0.0}, "threshold_shift_V": -1.187, "largest_force_left_eV_per_angstrom": 0.12, "dopants": {"Ce": {"effective_coordination_number": 4.07, "oxygen_bond_angstrom": 2.178, "share_of_its_oxygens_on_Si": 0.76, "share_of_its_oxygens_on_Hf": 0.24}, "Dy": {"effective_coordination_number": 5.55, "oxygen_bond_angstrom": 2.289, "share_of_its_oxygens_on_Si": 0.41, "share_of_its_oxygens_on_Hf": 0.59}}, "Si_O_Si_bridges": 39, "oxygens_on_one_Si": 18, "O_O_bonds": 0}, "structure_from_the_learned_potentials": {"cell_angstrom": [10.5, 10.5, 29.0], "elements": "Si O O Si O O Si O O O O O O O O O O O Si Si O Si O O O O Si Si O O Si O O Si Si O Si O Si Si O O O O Si Si O O O O O O O Si Si O O O Si Si Si O O Si O O O Si O O O Si O Hf Hf O Hf O O O Hf O O Hf O O O O O O Hf Hf Hf O O O O Hf O Hf Hf O O Hf Hf O O Hf O Hf Hf O Hf O Hf O Hf O O O O O Hf O O Hf O O O Hf O O O O O O O O O O O Hf O Hf O O O Ce O Dy Dy Ce Dy Ce Dy O O O O O O Ce O O O O", "tags": "1101100101110010011011110110010001000101000001111001001000110110100010101112221221122122211212112222111212211222211211112211221211212112212211121111111111111111111111", "positions_angstrom": [[5.579, 0.005, 10.772], [3.306, 6.409, 9.892], [6.627, 9.704, 5.351], [1.087, 0.296, 13.114], [7.73, 6.394, 12.073], [6.718, 4.893, 7.544], [4.509, 2.993, 8.258], [5.897, 2.917, 9.063], [7.6, 8.615, 7.642], [4.539, 9.319, 14.4], [5.309, 5.933, 11.408], [6.818, 10.119, 9.78], [5.556, 5.339, 5.207], [1.045, 4.351, 5.868], [4.263, 9.98, 9.891], [8.348, 3.036, 8.208], [1.243, 9.675, 5.482], [7.333, 4.821, 10.099], [1.336, 7.784, 11.971], [0.204, 8.68, 6.258], [5.4, 1.564, 11.142], [9.446, 2.298, 12.74], [1.223, 9.143, 12.914], [0.978, 8.2, 10.439], [4.457, 6.346, 7.327], [2.209, 3.712, 14.777], [3.695, 6.14, 11.466], [7.862, 9.688, 6.427], [9.864, 2.401, 6.171], [2.619, 6.196, 14.627], [4.021, 10.445, 8.367], [7.293, 3.114, 5.759], [2.915, 6.08, 5.234], [3.26, 4.777, 14.158], [3.371, 5.82, 8.39], [4.822, 3.277, 6.678], [7.117, 3.914, 8.788], [10.176, 3.193, 13.856], [1.555, 5.878, 6.124], [6.797, 6.197, 10.809], [3.652, 4.265, 8.807], [3.831, 10.454, 5.247], [1.917, 5.953, 7.705], [3.85, 1.557, 8.457], [6.113, 4.17, 6.206], [5.685, 10.203, 13.708], [6.784, 7.446, 9.801], [0.552, 6.556, 12.652], [6.27, 7.189, 14.289], [1.891, 1.73, 6.1], [5.171, 9.845, 7.386], [5.822, 9.706, 12.157], [8.015, 0.734, 6.916], [0.844, 2.901, 6.604], [7.69, 6.818, 13.64], [9.223, 9.119, 5.749], [2.683, 10.059, 7.532], [0.941, 3.118, 8.218], [0.09, 9.153, 9.457], [7.555, 8.769, 9.262], [2.395, 0.167, 6.045], [2.967, 7.448, 12.118], [8.847, 7.95, 13.719], [8.362, 2.306, 6.737], [0.437, 0.217, 9.687], [4.749, 7.971, 5.328], [0.517, 7.113, 5.866], [4.431, 6.442, 5.713], [9.057, 8.796, 9.832], [0.293, 8.938, 7.865], [1.863, 1.17, 12.005], [5.069, 9.499, 5.786], [4.837, 4.47, 14.549], [6.609, 2.355, 19.647], [9.061, 0.648, 18.207], [3.725, 9.238, 21.973], [4.842, 7.49, 22.262], [6.208, 0.487, 23.734], [0.14, 0.499, 19.977], [3.724, 5.744, 21.974], [4.84, 0.489, 22.26], [5.034, 7.281, 20.157], [10.108, 4.299, 16.26], [7.506, 9.233, 23.363], [3.725, 2.241, 21.972], [5.211, 5.727, 18.028], [8.976, 5.736, 21.974], [6.252, 2.233, 21.776], [8.65, 0.483, 23.785], [3.296, 4.83, 12.418], [8.94, 7.392, 18.124], [2.257, 9.237, 23.367], [1.24, 5.789, 19.646], [3.401, 3.991, 23.786], [2.593, 5.839, 18.092], [7.971, 2.382, 18.033], [8.65, 3.982, 23.784], [4.84, 3.992, 22.26], [8.655, 7.485, 23.791], [7.502, 2.232, 23.36], [3.819, 7.449, 18.508], [7.698, 4.088, 19.861], [7.575, 7.577, 19.571], [2.255, 2.239, 23.362], [5.891, 9.132, 16.273], [0.959, 3.99, 23.736], [8.977, 9.233, 21.973], [1.0, 9.085, 19.616], [6.998, 9.965, 14.672], [10.094, 7.485, 22.265], [10.09, 3.984, 22.261], [1.006, 9.228, 21.783], [7.505, 5.734, 23.363], [2.613, 9.444, 18.391], [6.647, 9.451, 19.685], [3.406, 7.492, 23.793], [1.148, 2.384, 19.67], [5.144, 0.462, 20.104], [10.049, 9.158, 18.114], [7.768, 7.814, 16.492], [6.253, 9.231, 21.779], [6.213, 7.485, 23.736], [4.101, 0.488, 18.26], [5.166, 4.042, 20.148], [6.209, 3.988, 23.734], [2.254, 5.74, 23.366], [2.305, 4.025, 19.937], [1.002, 2.233, 21.778], [2.612, 1.879, 18.381], [9.169, 4.06, 18.243], [6.253, 5.735, 21.778], [2.303, 7.505, 19.953], [1.003, 5.733, 21.78], [10.303, 3.975, 20.037], [10.284, 5.897, 18.233], [3.401, 0.491, 23.784], [8.974, 2.232, 21.97], [0.011, 2.355, 18.004], [0.963, 7.484, 23.741], [0.959, 0.489, 23.735], [5.217, 9.063, 18.343], [6.468, 5.714, 19.627], [7.813, 0.611, 19.974], [10.091, 0.484, 22.261], [10.275, 7.507, 20.139], [5.331, 1.306, 13.785], [0.431, 7.788, 15.532], [9.367, 9.335, 15.17], [8.2, 5.539, 14.546], [3.815, 3.944, 18.401], [0.637, 2.335, 15.667], [0.069, 5.599, 14.64], [6.325, 5.836, 15.978], [1.133, 2.112, 10.151], [2.716, 8.304, 14.993], [7.439, 9.984, 17.762], [1.47, 0.409, 14.679], [7.77, 5.544, 17.8], [7.825, 2.477, 12.776], [5.244, 2.272, 18.207], [4.371, 7.686, 16.442], [5.796, 2.959, 12.732], [9.569, 0.682, 16.201], [9.95, 0.705, 13.044], [9.981, 2.694, 11.244], [4.758, 0.237, 16.489]]}, "structure_after_r2SCAN": {"cell_angstrom": [10.5, 10.5, 29.0], "elements": "Si O O Si O O Si O O O O O O O O O O O Si Si O Si O O O O Si Si O O Si O O Si Si O Si O Si Si O O O O Si Si O O O O O O O Si Si O O O Si Si Si O O Si O O O Si O O O Si O Hf Hf O Hf O O O Hf O O Hf O O O O O O Hf Hf Hf O O O O Hf O Hf Hf O O Hf Hf O O Hf O Hf Hf O Hf O Hf O Hf O O O O O Hf O O Hf O O O Hf O O O O O O O O O O O Hf O Hf O O O Ce O Dy Dy Ce Dy Ce Dy O O O O O O Ce O O O O", "tags": "1101100101110010011011110110010001000101000001111001001000110110100010101112221221122122211212112222111212211222211211112211221211212112212211121111111111111111111111", "positions_angstrom": [[5.63, 0.107, 10.711], [3.358, 6.426, 9.879], [6.627, 9.704, 5.351], [1.182, 0.399, 13.101], [7.876, 6.426, 11.999], [6.718, 4.893, 7.544], [4.509, 2.993, 8.258], [5.898, 2.923, 9.047], [7.6, 8.615, 7.642], [4.542, 9.531, 14.293], [5.388, 5.985, 11.4], [6.848, 10.192, 9.712], [5.556, 5.339, 5.207], [1.045, 4.351, 5.868], [4.291, 10.03, 9.9], [8.348, 3.036, 8.208], [1.243, 9.675, 5.482], [7.338, 4.827, 10.096], [1.45, 7.91, 11.936], [0.204, 8.68, 6.258], [5.475, 1.669, 11.094], [9.54, 2.397, 12.736], [1.356, 9.266, 12.876], [1.042, 8.286, 10.408], [4.457, 6.346, 7.327], [2.347, 3.981, 14.849], [3.778, 6.249, 11.453], [7.862, 9.688, 6.427], [9.864, 2.401, 6.171], [2.762, 6.474, 14.594], [4.021, 10.445, 8.367], [7.293, 3.114, 5.759], [2.915, 6.08, 5.234], [3.385, 5.029, 14.177], [3.371, 5.82, 8.39], [4.822, 3.277, 6.678], [7.117, 3.914, 8.788], [10.332, 3.279, 13.807], [1.555, 5.878, 6.124], [6.872, 6.242, 10.788], [3.652, 4.265, 8.807], [3.831, 10.454, 5.247], [1.917, 5.953, 7.705], [3.85, 1.557, 8.457], [6.113, 4.17, 6.206], [5.698, 10.381, 13.611], [6.814, 7.496, 9.796], [0.652, 6.696, 12.608], [6.388, 7.409, 14.06], [1.891, 1.73, 6.1], [5.171, 9.845, 7.386], [5.892, 9.836, 12.096], [8.015, 0.734, 6.916], [0.844, 2.901, 6.604], [7.853, 7.102, 13.484], [9.223, 9.119, 5.749], [2.683, 10.059, 7.532], [0.941, 3.118, 8.218], [0.11, 9.208, 9.448], [7.581, 8.818, 9.253], [2.395, 0.167, 6.045], [3.08, 7.593, 12.033], [8.852, 8.379, 13.414], [8.362, 2.306, 6.737], [0.464, 0.268, 9.667], [4.749, 7.971, 5.328], [0.517, 7.113, 5.866], [4.431, 6.442, 5.713], [9.079, 8.859, 9.833], [0.293, 8.938, 7.865], [1.953, 1.284, 12.001], [5.069, 9.499, 5.786], [4.966, 4.72, 14.527], [6.702, 2.666, 19.485], [9.16, 0.949, 18.073], [3.869, 9.562, 21.806], [4.986, 7.813, 22.095], [6.352, 0.81, 23.567], [0.277, 0.802, 19.834], [3.868, 6.067, 21.806], [4.984, 0.812, 22.092], [5.184, 7.615, 19.999], [10.171, 4.441, 16.163], [7.65, 9.556, 23.195], [3.869, 2.564, 21.804], [5.324, 6.054, 17.885], [9.12, 6.059, 21.806], [6.396, 2.556, 21.608], [8.794, 0.806, 23.617], [3.363, 4.984, 12.446], [9.078, 7.678, 17.96], [2.401, 9.56, 23.199], [1.359, 6.105, 19.471], [3.545, 4.314, 23.618], [2.698, 6.188, 17.914], [8.061, 2.675, 17.89], [8.794, 4.305, 23.616], [4.984, 4.315, 22.092], [8.799, 7.808, 23.623], [7.646, 2.555, 23.193], [3.944, 7.766, 18.389], [7.817, 4.396, 19.706], [7.699, 7.901, 19.381], [2.399, 2.562, 23.194], [5.98, 9.477, 16.218], [1.103, 4.313, 23.568], [9.121, 9.556, 21.806], [1.111, 9.398, 19.443], [7.022, 10.24, 14.564], [10.238, 7.808, 22.098], [10.234, 4.307, 22.093], [1.15, 9.551, 21.615], [7.649, 6.057, 23.195], [2.689, 9.738, 18.167], [6.758, 9.76, 19.543], [3.55, 7.815, 23.625], [1.268, 2.701, 19.517], [5.262, 0.809, 19.946], [10.132, 9.474, 17.949], [7.843, 8.149, 16.336], [6.397, 9.554, 21.611], [6.357, 7.808, 23.569], [4.192, 0.829, 18.106], [5.283, 4.358, 19.963], [6.353, 4.311, 23.567], [2.398, 6.063, 23.198], [2.433, 4.344, 19.732], [1.146, 2.556, 21.61], [2.69, 2.202, 18.169], [9.269, 4.341, 18.093], [6.397, 6.058, 21.61], [2.426, 7.829, 19.805], [1.147, 6.056, 21.613], [10.437, 4.289, 19.868], [10.41, 6.179, 18.04], [3.545, 0.814, 23.617], [9.118, 2.555, 21.803], [0.089, 2.595, 17.888], [1.107, 7.807, 23.574], [1.103, 0.812, 23.568], [5.282, 9.419, 18.233], [6.598, 6.025, 19.47], [7.938, 0.904, 19.824], [10.235, 0.807, 22.093], [10.399, 7.809, 19.942], [5.328, 1.491, 13.673], [0.408, 7.954, 15.454], [9.354, 9.605, 15.028], [8.436, 5.951, 14.511], [3.929, 4.273, 18.194], [0.797, 2.516, 15.647], [0.239, 5.825, 14.648], [6.428, 6.193, 15.841], [1.184, 2.165, 10.138], [2.754, 8.599, 15.041], [7.494, 10.317, 17.603], [1.569, 0.501, 14.665], [7.893, 5.859, 17.638], [7.915, 2.584, 12.81], [5.34, 2.579, 18.038], [4.527, 7.981, 16.338], [5.879, 3.116, 12.667], [9.627, 0.952, 16.047], [10.041, 0.793, 13.019], [10.017, 2.754, 11.214], [4.806, 0.558, 16.328]]}, "notes_on_the_results": {"known_limit": "Where our DFT code holds a lanthanide's 4f shell in the core, it uses pslibrary's PAW files with an added f projector. That projector was set by agreement with VASP, so a repeat in VASP isn't wholly independent. "}, "run_times": ["melt and quench of 2 cells with the learned potential PET-MAD, 64 runs (166 atoms): 2,069 to 6,482 s each on 4 vCPUs (AMD EPYC, Intel Xeon).", "r²SCAN relaxation in our DFT code, 128 runs (166 atoms): 449 to 12,205 s each on 16 vCPUs (AMD EPYC, Intel Xeon).", "HSE06 single point in our DFT code, 3 runs (166 atoms): 586 to 864 s each on 16 vCPUs (AMD EPYC, Intel Xeon)."]}